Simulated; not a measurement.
{"material": "amorphous Ta₈₄La₁₆ oxide", "nominal_atomic_percent": {"La": 4.79, "O": 70.06, "Ta": 25.15}, "how_its_cells_were_made": "The learned potential PET-MAD-S 1.6 cooled 6 melts of about 100 atoms (starting temperature 4100 to 4500 K) at 90 to 98 K/ps, with its pressure corrected to DFT's, to 45% of their starting temperature, and then to 300 K in a few ps. VASP, in r²SCAN+rVV10 without spin, then relaxed each glass's atoms and volume at 0 K. Springs kept the hot anions from pairing. So fast a quench leaves more disorder than a real glass has, and the composition may really crystallise or unmix.", "cells": 6, "density": {"method": "The volume that VASP's r²SCAN+rVV10 gave after the learned potential's quench.", "known_error": "It was 4% from the measured density (root mean square) in 45 oxide glasses and dense films.", "g_per_cm3": 7.38}, "thermal_conductivity": {"method": "Calculated by the harmonic theory of Allen and Feldman, in r²SCAN+rVV10 without spin, by our plane-wave PAW DFT code. That relaxed each cell's atoms again at its volume, to 0.003 eV/Å, and found its force constants by perturbation theory, at 500 eV and Γ. They were interpolated to 4×4×4 wavevectors, with the long-ranged forces of the Born charges. A mode's diffusivity sums its couplings to the others by the heat flux, and we gave that sum's delta function a Gaussian's standard deviation of 1 to 1.1 meV, which is four spacings of the lower half of the modes. The modes have Bose–Einstein statistics, and the structure is frozen at every temperature. Anharmonicity, the long free paths of sound waves, any electrons' heat and a film's interfaces are left out.", "known_error": "It usually reads low, and it failed its check on films. For about 55 bulk oxide glasses at room temperature, it gave a median 0.8 of the measured value, and 0.65 to 1.1 for eight in ten. About a quarter of those were measured as diffusivities, which we multiplied by our own heat capacities. For 19 oxide and nitride films the median was 0.8 too, but that range was 0.5 to 1.6, and it predicted the changes between one laboratory's films no better than assuming none. In–Zn and In–Ga–Zn oxides read 0.45 to 0.75, and no oxide of Hf or Zr could be checked. Other temperatures are nearly unchecked, and the cold values can be much lower still, as Si₃N₄'s was at 100 K.", "numerical_tests": "In tests on three to fourteen oxide cells each, other k-points, a higher cutoff or HSE06 moved the value at 300 K by under 2%. Twice the atoms moved Al₂O₃'s by 2%, and SiO₂'s by −1 ± 8%. VASP's force constants, with our own sum, agreed within 3% in two cells.", "cautions": ["Some of these results are doubtful; see the notes after them."], "at_300_k_w_per_m_k": 0.646, "its_standard_error_over_the_cells": 0.01, "by_cell_at_300_k_w_per_m_k": {"1": 0.699, "2": 0.604, "3": 0.61, "4": 0.674, "5": 0.639, "6": 0.652}, "thermal_diffusivity_at_300_k_mm2_per_s": 0.297, "by_temperature_w_per_m_k": {"100 K": 0.352, "150 K": 0.464, "200 K": 0.544, "250 K": 0.603, "300 K": 0.646, "400 K": 0.704, "500 K": 0.738, "600 K": 0.759}, "notes_on_the_results": {"cautions": ["In cell 5, some interpolated modes away from Γ are imaginary, and are left out."]}}, "minimum_thermal_conductivity": {"method": "Cahill and Pohl's formula, for comparison, with the speeds of sound from Voigt's averages of VASP's r²SCAN+rVV10 elastic constants. For those a learned potential proposed how the ions follow a strain.", "known_error": "For about 75 oxides and nitrides, the value at 300 K was a median 1.0 times the measured one, and 0.7 to 1.6 for eight in ten. Such cells' Young's moduli average about a fifth under the measured ones, so the speeds are probably a tenth low.", "longitudinal_and_transverse_speeds_km_per_s": [3.79, 2.08], "at_300_k_w_per_m_k": 0.71, "at_high_temperature_w_per_m_k": 0.75}, "thermodynamics": {"method": "Our harmonic sums over the same r²SCAN+rVV10 modes of our DFT code, at constant volume.", "known_error": "They weren't checked against measurements. They leave out anharmonicity, expansion, the glass transition and the configurational entropy.", "heat_capacity_j_per_g_k": {"100 K": 0.134, "150 K": 0.192, "200 K": 0.236, "250 K": 0.27, "300 K": 0.295, "400 K": 0.328, "500 K": 0.348, "600 K": 0.36}, "vibrational_entropy_at_300_k_j_per_k_and_mole_of_atoms": 21.4, "zero_point_energy_mev_per_atom": 69.2}, "vibrations": {"method": "Our sums over the same harmonic r²SCAN+rVV10 modes and Allen–Feldman diffusivities of our DFT code, with the cells pooled. A participation ratio is 1 where all atoms share a mode's energy equally.", "known_error": "They weren't checked against measurements. In four cells of various glasses, VASP's wavenumbers agreed within about 5 cm⁻¹ (root mean square). So small a cell describes the lowest band poorly, and overstates a localised mode's participation ratio.", "columns": ["per cent of the modes", "their mean diffusivity in mm²/s", "per cent of the conductivity at 300 K", "their mean participation ratio at Γ", "per cent of the infrared intensity at Γ, by the Born charges of every cell"], "by_wavenumber_per_cm": {"0 to 100": [12.7, 0.477, 26.9, 0.25, 1.0], "100 to 200": [18.8, 0.308, 24.9, 0.34, 5.8], "200 to 300": [15.9, 0.269, 17.0, 0.38, 12.4], "300 to 400": [13.9, 0.266, 13.2, 0.33, 15.3], "400 to 500": [10.5, 0.19, 6.3, 0.23, 10.7], "500 to 600": [7.1, 0.178, 3.3, 0.16, 15.5], "600 to 700": [8.5, 0.216, 3.9, 0.19, 23.1], "700 to 800": [4.2, 0.296, 2.1, 0.19, 9.1], "800 to 900": [4.6, 0.301, 1.8, 0.2, 5.1], "900 to 1000": [3.6, 0.147, 0.6, 0.12, 2.0], "1000 to 1100": [0.2, 0.015, 0.0, 0.05, 0.1]}}, "dielectric_response": {"method": "Perturbation theory in r²SCAN+rVV10 by our DFT code, on a shifted 2×2×2 mesh, with the ions' part from the harmonic modes at Γ. One soft mode can dominate that part in a cell, so these are medians over every cell.", "known_error": "These weren't themselves checked against measurements. In 356 oxide cells both constants were a median 2% above those of a method in VASP, whose static constant erred by about 25% against measured oxides. That one was 1.6 to 1.8 times too high for five of nine films with much La or Zr, and only 0.4 to 0.6 of the four highest measured constants, those of Nb₂O₅, SrTa₂O₆, LaLuO₃ and a bismuth borate.", "electronic_dielectric_constant": 4.19, "static_dielectric_constant": 20.2, "mean_born_charges_e": {"La": 4.52, "O": -2.46, "Ta": 5.99}}, "run_times": ["r²SCAN+rVV10 relaxation, perturbation theory with a field and Allen–Feldman sums in our DFT code, 6 runs (100 to 101 atoms): 576 to 753 s each on 16 vCPUs (AMD EPYC)."]}